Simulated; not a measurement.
{"formula": "Hf2Zn2In", "space_group": "P4/mbm", "property": "orbital make-up of the electronic states", "method": {"name": "r²SCAN, with Löwdin's projections of the states", "program": "our DFT code", "known_error": "In our tests on 61 crystals, our DFT code and VASP agreed within 0.05 eV on a centre and 1 point on a share nine times in ten, but another choice of orbitals often changes a share by 10 to 60% of itself, and typically moves a centre by 0.1 eV, or by 0.3 for an early metal's d and 0.7 for a metal's p."}, "notes": ["Our DFT code projects the states on free atoms' orbitals, made orthogonal by Löwdin's method, and our own script averages over energy, so counts and shares are approximate.", "A shell's centre is the mean energy of the middle 80% of its filled states, over all its element's atoms, and its marks are the means around their 10% and 90% points. Its count includes its share of the bonds, so a formally empty shell has one too.", "In our tests against measurement (in arXiv:1505.05245 and arXiv:2007.11150), r²SCAN put the d states of Zn and Cd 1.6 to 3.2 eV too high.", "Energies are from the Fermi level, and states are counted down to −17 eV. A shell may have gaps between its marks, so its centre is a mean and needn't be a level. Weight in a distant band can pull a mark far out, and the centre too.", "Densities of states are of both spins, and are converged to about 5%, except beside narrow peaks and in dips. Those at the Fermi level are averaged over about 0.1 eV, so beside a steep edge they take in its tail.", "The rest of the states lies in shells that aren't named, such as most elements' outer s, or in no orbital, as between the atoms. Most metals' empty p shells aren't projected on, so their neighbours' counts and shares take in part of that weight.", "These states are calculated without spin–orbit coupling, which would split Hf 5d and In 5p."], "caution": "The crystal's structure or ground state is in some doubt; see the notes after the results.", "structure": {"cell": {"a": 7.355, "c": 3.405}, "sites": [["Hf", "4g", 0.177, 0.677, 0], ["Zn", "4h", 0.3813, 0.8813, 0.5], ["In", "2b", 0, 0, 0.5]], "relaxed_in": "r²SCAN", "starting_structure": "a calculated one from the Alexandria database"}, "values": {"filled_shells": {"Hf 5d": {"electrons_per_atom": 3.5, "centre_eV": -2.14, "lower_mark_eV": -6.1, "upper_mark_eV": -0.4}, "Zn 3d": {"electrons_per_atom": 9.9, "centre_eV": -7.65, "lower_mark_eV": -8.0, "upper_mark_eV": -7.3}, "In 5s": {"electrons_per_atom": 1.1, "centre_eV": -6.58, "lower_mark_eV": -8.8, "upper_mark_eV": -3.3}, "In 5p": {"electrons_per_atom": 2.6, "centre_eV": -3.34, "lower_mark_eV": -7.1, "upper_mark_eV": -1.2}}, "states_at_the_fermi_level_per_eV_per_atom": 0.32, "mean_states_per_eV_per_atom_in_ranges_from_the_fermi_level": {"−1.5 to 0 eV": 0.59, "−0.3 to 0 eV": 0.42, "0 to 0.3 eV": 0.23, "0 to 1.5 eV": 0.64}, "shares_at_the_fermi_level_percent": {"Hf 5d": 73, "In 5p": 5, "Zn 3d": 2, "In 5s": 1, "the rest": 20}, "states_at_the_fermi_level_per_eV_per_atom_of_its_element": {"Hf 5d": 0.59, "Zn 3d": 0.013, "In 5s": 0.011, "In 5p": 0.078}}, "ground_state": {"method": "r²SCAN", "program": "our DFT code", "energy_above_hull_meV_per_atom": 49, "magnetic_order": "none"}, "notes_on_the_results": {"notes": ["Within 1.5 eV of the Fermi level the density of states, per eV and atom and averaged over about 0.1 eV, is highest (1.15) at +1.45 eV. Within 1.5 eV of the Fermi level it is lowest (0.17) at +0.35 eV.", "The remaining notes are on the crystal's structure and ground state.", "Started from a learned potential's guess instead, DFT relaxes the crystal into another form, with space group P4/mbm and 18.51 Å³ per atom, which is 34 meV per atom lower.", "The crystal lies 49 meV per atom above another structure of this formula, one from OQMD in space group Cmmm."]}, "run_times": {"this_property": ["Our DFT code, r²SCAN single point with density of states (10 atoms, 250 k-points, 1,539-point k-mesh for the density of states): 30 s on 16 vCPUs (Intel Xeon)."]}}